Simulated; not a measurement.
{"formula": "Ba2ZnF8", "space_group": "C2/m", "property": "electronic permittivity and Born charges", "method": {"name": "HSE06 perturbation theory, with the ions held, on the structure from r²SCAN, in its magnetic order", "program": "dft", "known_error": "In our tests of HSE06 on 15 magnetic insulators, beside four in which it gave no value or didn't finish, the electronic permittivity was typically 6% from the measured one, and no crystal's mean error was much over 10%, except in two compounds of Eu, whose values were 20 and 51% too high."}, "notes": ["The indices and the reflectance, at normal incidence, hold well below the gap and above the vibrations, and the polarisability is by Clausius and Mossotti's relation. A single permittivity is a mean over directions, and the single index and the reflectance follow from the mean electronic permittivity. The principal indices are listed lowest first, and the birefringence is their spread.", "Tensors have x along a and y in the plane of a and b, and a Born tensor is that of the atom at its site's listed position, with a row for each direction of the field. An element's sites are numbered in the structure's order.", "The remaining notes are on the crystal's structure and ground state.", "Where the moments lie on non-metals, the gap in r²SCAN can be far narrower than a hybrid functional's.", "r²SCAN can choose the wrong magnetic order, or give one to a crystal that really has none."], "caution": "Some of these results are doubtful; see the notes after them.", "structure": {"cell": {"a": 14.852, "b": 4.562, "c": 5.09, "beta": 110.14}, "sites": [["Ba", "4i", 0.3334, 0, 0.3263], ["Zn", "2a", 0, 0, 0], ["F", "4i", 0.0803, 0, 0.3698], ["F", "4i", 0.1126, 0, 0.9168], ["F", "4i", 0.2698, 0, 0.757], ["F", "4i", 0.4979, 0, 0.1854]], "relaxed_in": "r²SCAN", "starting_structure": "a calculated one from the Alexandria database"}, "values": {"electronic_permittivity": 3.26, "refractive_index": 1.8, "principal_refractive_indices": [1.523, 1.873, 1.987], "birefringence": 0.464, "reflectance_below_the_gap": 0.082, "electronic_polarisability_Å3_per_formula_unit": 16.6, "electronic_permittivity_tensor": [[3.7, 0, -0.22], [0, 2.32, 0], [-0.22, 0, 3.76]], "born_charges_e": [{"site": "Ba", "mean": 2.99, "tensor": [[2.97, 0, -0.21], [0, 2.79, 0], [-0.05, 0, 3.19]]}, {"site": "Zn", "mean": 1.4, "tensor": [[1.16, 0, 0.15], [0, 2.13, 0], [-0.03, 0, 0.9]]}, {"site": "F1", "mean": -0.75, "tensor": [[-0.23, 0, -0.27], [0, -0.92, 0], [-0.33, 0, -1.1]]}, {"site": "F2", "mean": -0.83, "tensor": [[-1.12, 0, 0.2], [0, -0.88, 0], [0.28, 0, -0.49]]}, {"site": "F3", "mean": -1.53, "tensor": [[-1.69, 0, 0.15], [0, -1.33, 0], [0.01, 0, -1.56]]}, {"site": "F4", "mean": -0.58, "tensor": [[-0.5, 0, 0.05], [0, -0.73, 0], [0.1, 0, -0.5]]}]}, "ground_state": {"method": "r²SCAN", "program": "dft", "energy_above_hull_meV_per_atom": 60, "magnetic_order": "antiferromagnetic"}, "notes_on_the_results": {"notes": ["Where the gap without exact exchange is narrow or closed, as it is here, HSE06's electronic permittivity can be far off.", "The structure's stability wasn't tested in HSE06. In r²SCAN a vibration at Γ is imaginary, at 94i cm⁻¹."]}, "run_times": {"this_property": ["HSE06 single point (22 atoms, 30 k-points, spin-polarised): 35 s on 16 vCPUs (Intel Xeon).", "HSE06 DFPT permittivity and Born charges with their ground state (22 atoms, 30 k-points, further k-points of its own for the field's response, spin-polarised): 11 min on 32 vCPUs (Intel Xeon).", "Together these used 5.8 vCPU-hours."]}}